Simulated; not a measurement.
{"formula": "Y2Co3Al", "space_group": "R-3m", "property": "relaxed structure and formation energy", "method": {"name": "r²SCAN", "program": "dft", "known_error": "On magnetic metals in our tests, it missed measured formation enthalpies by 0.08 eV per atom and volumes by 2% on average. Its competing phases and elements may have used any of our builds. Put on one zero, their energies agreed within 0.13 meV per atom in nine of ten, but about one magnetic run in fifty ended in another state."}, "notes": ["A learned potential took the relaxation's first steps, and DFT finished it. No distortion of lower symmetry was looked for, except any that an order of spins or orbitals brings, so the crystal may be unstable against one.", "The hull is built from a list of measured and predicted phases of these elements, in the same method. Most of those were relaxed by a learned potential and then loosely by DFT, which in a few left the potential's cell as it was.", "In our tests the cohesive energies of 22 transition metals missed by 0.4 eV per atom on average, and a compound carries its elements' errors in proportion.", "The states at the Fermi level are averaged over about 0.1 eV.", "The formation energy is relative to hcp Y (ferromagnetic in r²SCAN, unlike the real metal; the moments lower that metal by about 40 meV per Y atom), ferromagnetic fcc Co (lower in r²SCAN than its usual form) and fcc Al.", "Our list of phases has no other structure of this formula, so none was compared.", "r²SCAN puts the magnetic metals Cr, Fe and Co too low in energy beside many of their compounds, so one that has been made can seem unstable, most of all where that element is among its competing phases. In our tests, the formation energies of CoSb, Co₂P, Zr₂Co, HfCo₂, FeGe, FeSi and Cr₃Si lay about 0.1 to 0.2 eV per atom above measured ones, but those of Pt's alloys with Cr or Fe (CrPt₃, FePt, FePt₃ and Fe₃Pt) lay about as far below.", "r²SCAN can give a metal moments that are too large, or that the real one lacks, and can choose the wrong order."], "structure": {"cell": {"a": 5.162, "c": 13.11}, "sites": [["Y", "6c", 0, 0, 0.3823], ["Co", "9d", 0.5, 0, 0.5], ["Al", "3a", 0, 0, 0]], "relaxed_in": "r²SCAN", "before_relaxation": {"source": "a calculated one from the Materials Project", "space_group": "R-3m", "cell": {"a": 5.358, "c": 11.746}, "sites": [["Y", "6c", 0, 0, 0.3714], ["Co", "9d", 0.5, 0, 0.5], ["Al", "3a", 0, 0, 0]]}}, "values": {"formation_energy_eV_per_atom": -0.212, "energy_above_hull_meV_per_atom": 48, "cohesive_energy_eV_per_atom": 4.55, "band_gap_eV": 0.0, "states_at_fermi_level_per_eV_per_atom": 0.66, "unenhanced_sommerfeld_coefficient_mJ_per_K2_per_mol_of_atoms": 1.57, "density_g_per_cm3": 6.28, "volume_Å3_per_atom": 16.81, "magnetic_order": "ferromagnetic", "kind_of_order_is_decided_in_this_method": true, "net_moment_μB_per_formula_unit": 3.94, "dimensions_of_bonding": 3, "is_polar": false, "nearest_neighbours_Å": {"Co–Co": 2.58, "Co–Al": 2.64, "Y–Co": 3.01}, "neighbours": {"Y": "9 Co (6 at 3.01 and 3 at 3.20 Å), 3 Al at 3.05 Å and 4 Y (1 at 3.09 and 3 at 3.25 Å)", "Co": "4 Co at 2.58 Å, 2 Al at 2.64 Å and 6 Y (4 at 3.01 and 2 at 3.20 Å) [icosahedron]", "Al": "6 Co at 2.64 Å and 6 Y at 3.05 Å [icosahedron]"}, "lowest_mixture_of_other_formulas": [{"formula": "Y3Co8", "space_group": "Im-3m", "share_of_atoms": 0.504, "formation_energy_eV_per_atom": -0.14, "structure_is_by_analogy": true}, {"formula": "Y7Co6Al7", "space_group": "P4/mbm", "share_of_atoms": 0.426, "formation_energy_eV_per_atom": -0.397, "structure_is_by_analogy": true}, {"formula": "Y8CoAl3", "space_group": "P6_3mc", "share_of_atoms": 0.07, "formation_energy_eV_per_atom": -0.295, "structure_is_by_analogy": true}], "energy_above_that_mixture_meV_per_atom": 48}, "run_times": {"relaxation_and_ground_state": ["The learned potential PET-OMat, first guess at the structure, which DFT may not use (6 atoms): 9 s on 4 vCPUs (AMD EPYC).", "r²SCAN single point, 12 runs: from 8 s (6 atoms, 98 k-points, spin-polarised) to 44 s (12 atoms, 216 k-points, spin-polarised, light settings) on 4 vCPUs, summing to 4.5 min.", "r²SCAN single point, 7 runs (12 atoms, spin-polarised): from 13 s to 44 s (both of those: 256 k-points, light settings) on 16 vCPUs (Intel Xeon), summing to 3.0 min.", "r²SCAN relaxation, 2 runs (6 atoms, spin-polarised): 20 s (7×7×7 k-mesh, 4 steps) and 45 s (500 k-points, 9 steps) on 4 vCPUs (Intel Xeon 6975P-C).", "r²SCAN relaxation, 3 runs (12 atoms, spin-polarised): from 18 s (512 k-points, 5 steps) to 89 s (480 k-points, 7 steps) on 16 vCPUs (Intel Xeon), summing to 2.3 min.", "r²SCAN single point with band energies (6 atoms, 1,024 k-points, bands at 247 k-points, spin-polarised): 48 s on 4 vCPUs (Intel Xeon 6975P-C).", "Together these used 1.8 vCPU-hours."]}}